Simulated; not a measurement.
{"formula": "In2F3", "space_group": "P-1", "property": "effective masses", "method": {"name": "r²SCAN without spin–orbit coupling or phonons, as the bare bands' conductivity masses, averaged over each edge's carriers at 300 K", "program": "The DFT code and BoltzTraP2 26.3.1", "known_error": "In our tests against HSE06 with spin–orbit coupling, r²SCAN's mean masses were 8% off for the electrons of 12 semiconductors and 13% off for the holes of nine, which were mostly too light."}, "notes": ["A carrier's mass is the harmonic mean over directions.", "The distance to the next band is the least at one k-point, among the states within 0.1 eV of the edge.", "Coordinates of k are in the reciprocal axes of the conventional cell."], "caution": "The crystal's structure or ground state is in some doubt; see the notes after the results.", "structure": {"cell": {"a": 4.383, "b": 5.895, "c": 7.758, "alpha": 103.74, "beta": 103.54, "gamma": 100.71}, "sites": [["In", "2i", 0.0661, 0.0866, 0.2376], ["In", "2i", 0.324, 0.4244, 0.8134], ["F", "2i", 0.1342, 0.4648, 0.2207], ["F", "2i", 0.2344, 0.252, 0.5333], ["F", "2i", 0.4051, 0.7699, 0.7502]], "relaxed_in": "r²SCAN", "starting_structure": "a calculated one from the Alexandria database"}, "values": {"electron_mass_mₑ": 0.24, "electron_masses_by_direction_mₑ": {"at 14° from the normal to the ac plane": 0.11, "at 18° from [101]": 0.61, "at 9° from a": 0.82}, "electron_density_of_states_mass_mₑ": 0.36, "effective_density_of_conduction_states_at_300_K_per_cm3": 5.4e+18, "conduction_bottom_at": "zone-boundary point k = (0, 0.5, −0.5)", "distance_to_the_next_conduction_band_eV": 3.31, "hole_mass_mₑ": 0.76, "hole_masses_by_direction_mₑ": {"at 22° from [11−1]": 0.3, "at 12° from [111]": 2.7, "at 6° from [1−10]": 5.8}, "hole_density_of_states_mass_mₑ": 2.0, "effective_density_of_valence_states_at_300_K_per_cm3": 7.2e+19, "valence_top_at": "zone-boundary point k = (0.5, 0, 0)", "distance_to_the_next_valence_band_eV": 1.86}, "ground_state": {"method": "r²SCAN", "program": "dft", "energy_above_hull_meV_per_atom": 25, "magnetic_order": "none"}, "notes_on_the_results": {"notes": ["The remaining notes are on the crystal's structure and ground state.", "Another structure of this formula, one from Alexandria in space group C2/m, lies 24 meV per atom below the crystal.", "In r²SCAN, a gap as narrow as this crystal's is often half the real one, or less."]}, "run_times": {"this_property": ["r²SCAN single point with band energies, 5 runs (10 atoms, 140 k-points): from 8 s (bands at 293 k-points) to 13 s (bands at 320 k-points) on 16 vCPUs (AMD EPYC), summing to 51 s.", "BoltzTraP2, band interpolation and Boltzmann transport (10 atoms, 2 bands, 703 irreducible k-points): 15 s on 4 vCPUs (AMD EPYC).", "Together these used 15 vCPU-minutes."]}}